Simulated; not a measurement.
{"material": "amorphous Si₅₈B₃₆Zr₆ oxide", "family": "silicate glasses and oxynitrides", "design": {"base": "Si", "second": "B", "second_percent": 36, "third": "Zr", "third_percent": 6, "fourth": null, "fourth_percent": 0, "nitrogen": 0}, "nominal_atomic_percent": {"B": 12.77, "O": 64.54, "Si": 20.57, "Zr": 2.13}, "method": "One cell of this glass, which learned potentials quenched from the melt and DFT then relaxed. One cell's values scatter about the glass's. Springs kept the hot anions from pairing. So fast a quench leaves more disorder than a real glass has, and the composition may really crystallise or unmix. VASP then calculated the cells in r²SCAN+rVV10 at one k-point, without spin. A cell counts as relaxed if no force is over 0.15 eV/Å. A learned potential proposes how the ions follow a strain or a field, and directions in which it slides are pinned. That can leave one cell's modulus a fifth too high. The moduli are Voigt's averages, an upper bound. Neighbours are counted within 1.32 times the cation's usual distance to its three nearest anions, and their means are over the cations. The mean bond length averages each kind of bond's median. The formation energy is from the elements' crystals and molecules, whose runs had their own cutoff and k-meshes, with no correction. The electrons' responses are plain r²SCAN's. The spectrum is of independent electrons on a finer mesh, with the empty bands raised by HSE06's shift. Tauc's line is fitted where α is 30,000 to 100,000 per cm, and no gap is given where it ends well below the cells' lowest transitions. The index is at 633 nm, from ε∞ in a finite field, with that spectrum's dispersion.", "check_against_measurements": {"summary": "Against measurements on dense films and bulk glasses of oxides and oxynitrides, this method's mean error, and its root-mean-square error in a change, were: density 1% low and 5% (45 cases); Young's modulus 18% low and 21% (29 cases); index 1% high and 3% (34 cases); dielectric constant κ 3% low and 37% (76 cases); Tauc gap 13% low and 23% (31 cases, and 1 with no value). Over amorphous materials of all sorts, they were 1% high and 2% for 50 bond lengths, and 1% high and 13% for 53 coordination numbers. No formation energy or thermal conductivity was compared.", "properties": {"density": {"bar": "met", "least_change_taken_as_resolved": "12%"}, "Young's modulus": {"bar": "missed, with an error in a change of 21% (23% among films), against a bar of 11% and 64% for predicting no change", "least_change_taken_as_resolved": "26%"}, "refractive index": {"bar": "missed, with an error in a change of 4.1% among films, against a bar of 3.5% and 19% for predicting no change", "least_change_taken_as_resolved": "7%"}, "dielectric constant κ": {"bar": "missed, with an error in a change of 37% (45% among films), against a bar of 15% and 90% for predicting no change", "least_change_taken_as_resolved": "57%"}, "Tauc gap": {"bar": "missed, with an error in a change of 23%, against a bar of 9% and 39% for predicting no change", "least_change_taken_as_resolved": "26%"}, "mean bond length": {"bar": "missed, with an error in a change of 2.7% among films, against a bar of 2% and 22% for predicting no change", "least_change_taken_as_resolved": "4%"}, "mean coordination number": {"bar": "missed, with an error in a change of 13% (15% among films), against a bar of 10% and 69% for predicting no change", "least_change_taken_as_resolved": "17%"}}}, "atoms_in_the_cell": {"B": 14, "O": 67, "Si": 21, "Zr": 2}, "density_g_per_cm3": 2.183, "youngs_modulus_gpa": 43.093, "mean_coordination": 3.649, "mean_bond_length_angstrom": 1.562, "formation_energy_ev_per_atom": -2.847, "bulk_modulus_gpa": 25.254, "shear_modulus_gpa": 17.725, "failures": [], "structure_from_the_learned_potential": {"cubic_cell_side_angstrom": 11.48, "positions_angstrom": {"B": [[0.603, 4.46, 5.219], [10.546, 8.564, 7.164], [4.033, 3.388, 6.107], [2.767, 2.127, 10.61], [3.978, 5.289, 2.778], [7.093, 10.866, 10.491], [1.181, 8.356, 1.41], [10.105, 3.805, 8.118], [1.09, 2.775, 3.433], [2.31, 10.038, 7.096], [0.914, 10.086, 9.958], [6.196, 9.136, 6.998], [11.374, 10.853, 6.886], [2.87, 9.065, 9.308]], "O": [[9.75, 8.434, 10.96], [7.257, 9.989, 6.815], [3.137, 3.182, 7.172], [8.693, 0.786, 7.265], [2.968, 5.058, 1.879], [0.955, 4.442, 0.361], [7.437, 7.322, 10.175], [5.225, 9.036, 6.058], [8.887, 6.365, 5.605], [2.358, 7.983, 1.986], [10.393, 9.92, 7.133], [4.083, 0.666, 1.862], [7.382, 3.495, 3.503], [9.25, 5.267, 0.554], [3.195, 3.07, 0.11], [11.314, 2.637, 2.912], [4.041, 6.501, 3.389], [10.224, 3.516, 9.435], [5.242, 6.19, 9.264], [6.127, 0.804, 7.013], [0.747, 7.698, 0.307], [10.367, 2.848, 7.189], [6.871, 5.365, 1.716], [8.871, 1.637, 2.495], [1.188, 5.004, 6.34], [2.007, 11.065, 3.245], [9.794, 5.07, 7.71], [9.047, 5.869, 3.056], [3.167, 5.501, 10.746], [6.922, 1.149, 4.447], [0.413, 9.366, 1.905], [8.066, 7.594, 1.217], [0.245, 9.696, 4.531], [1.648, 0.489, 0.907], [2.77, 10.108, 5.833], [7.359, 11.097, 9.169], [0.151, 11.134, 10.386], [11.072, 0.543, 6.254], [6.384, 0.29, 11.192], [2.187, 2.169, 2.902], [10.763, 1.555, 0.561], [10.884, 0.055, 2.818], [4.002, 9.07, 3.773], [4.855, 2.503, 5.508], [1.139, 10.648, 7.433], [7.519, 9.752, 11.158], [3.768, 1.344, 10.224], [10.867, 7.331, 4.07], [10.862, 4.835, 4.766], [0.311, 8.928, 9.493], [6.112, 2.912, 1.195], [6.086, 8.419, 8.156], [0.147, 7.983, 6.513], [3.052, 9.315, 7.986], [7.455, 6.206, 7.811], [4.9, 4.335, 3.044], [9.244, 2.112, 5.009], [4.762, 11.392, 4.878], [9.576, 7.771, 7.706], [3.898, 4.74, 5.765], [1.414, 2.01, 10.333], [3.289, 7.89, 9.827], [2.271, 10.04, 10.094], [1.34, 3.534, 4.537], [2.874, 5.797, 8.148], [1.95, 7.598, 4.58], [11.082, 6.375, 9.938]], "Si": [[3.646, 6.348, 9.47], [3.085, 7.791, 3.419], [11.18, 7.856, 10.545], [7.38, 11.41, 7.598], [8.322, 6.044, 1.631], [0.595, 0.944, 11.259], [6.554, 7.044, 8.858], [4.22, 9.904, 5.135], [0.523, 10.428, 3.123], [2.541, 0.735, 2.243], [9.899, 6.074, 4.381], [8.953, 6.338, 7.219], [2.547, 4.565, 0.417], [8.098, 2.096, 3.864], [6.324, 3.993, 2.366], [0.473, 8.141, 4.936], [10.447, 1.47, 2.182], [5.664, 1.102, 5.478], [9.816, 1.559, 6.416], [8.176, 8.293, 11.236], [2.694, 4.778, 6.916]], "Zr": [[5.035, 1.5, 0.355], [10.73, 4.722, 10.901]]}}, "structure_relaxed_by_dft": {"cubic_cell_side_angstrom": 11.493, "positions_angstrom": {"B": [[0.573, 4.465, 5.146], [10.541, 8.585, 7.232], [4.008, 3.411, 6.097], [2.801, 2.093, 10.637], [4.065, 5.341, 2.841], [7.121, 10.903, 10.495], [1.125, 8.359, 1.454], [10.141, 3.82, 8.154], [1.091, 2.796, 3.353], [2.323, 10.075, 7.118], [0.919, 10.064, 9.942], [6.189, 9.165, 6.971], [11.382, 10.874, 6.961], [2.869, 9.037, 9.297]], "O": [[9.732, 8.302, 10.855], [7.274, 10.004, 6.838], [3.068, 3.166, 7.127], [8.679, 0.805, 7.272], [3.138, 5.033, 1.88], [1.033, 4.429, 0.455], [7.33, 7.325, 10.17], [5.219, 9.135, 6.024], [8.937, 6.38, 5.647], [2.293, 7.965, 2.037], [10.393, 9.945, 7.209], [4.064, 0.59, 1.843], [7.488, 3.552, 3.532], [9.374, 5.337, 0.578], [3.246, 3.038, 0.121], [11.318, 2.65, 2.849], [4.016, 6.552, 3.452], [10.335, 3.503, 9.464], [5.197, 6.156, 9.177], [6.11, 0.806, 6.97], [0.695, 7.723, 0.335], [10.32, 2.885, 7.183], [6.948, 5.314, 1.629], [8.872, 1.65, 2.467], [1.134, 4.998, 6.289], [1.967, 11.082, 3.269], [9.814, 5.096, 7.795], [9.009, 5.974, 3.076], [3.199, 5.461, 10.755], [6.923, 1.207, 4.425], [0.363, 9.369, 1.963], [8.058, 7.613, 1.168], [0.205, 9.722, 4.584], [1.628, 0.416, 0.894], [2.78, 10.222, 5.858], [7.275, 11.185, 9.166], [0.156, 11.124, 10.354], [11.095, 0.557, 6.332], [6.467, 0.298, 11.28], [2.176, 2.159, 2.826], [10.776, 1.518, 0.538], [10.867, 0.069, 2.846], [3.956, 9.137, 3.763], [4.853, 2.549, 5.501], [1.14, 10.643, 7.492], [7.593, 9.766, 11.083], [3.803, 1.299, 10.256], [10.911, 7.323, 4.101], [10.828, 4.809, 4.706], [0.318, 8.895, 9.489], [6.077, 2.871, 1.334], [6.06, 8.39, 8.086], [0.119, 8.005, 6.56], [3.056, 9.296, 7.974], [7.463, 6.191, 7.813], [5.043, 4.464, 3.173], [9.298, 2.052, 4.989], [4.746, 11.471, 4.809], [9.578, 7.778, 7.773], [3.868, 4.78, 5.794], [1.443, 1.993, 10.369], [3.261, 7.85, 9.815], [2.276, 10.014, 10.089], [1.347, 3.588, 4.435], [2.782, 5.742, 8.176], [1.954, 7.667, 4.655], [11.232, 6.303, 9.948]], "Si": [[3.613, 6.309, 9.457], [3.055, 7.834, 3.459], [11.212, 7.804, 10.529], [7.361, 11.442, 7.589], [8.362, 6.079, 1.609], [0.598, 0.906, 11.25], [6.513, 7.027, 8.815], [4.2, 9.99, 5.109], [0.478, 10.445, 3.168], [2.519, 0.694, 2.225], [9.9, 6.095, 4.385], [8.975, 6.343, 7.262], [2.631, 4.541, 0.453], [8.141, 2.11, 3.861], [6.391, 4.019, 2.417], [0.457, 8.168, 4.99], [10.448, 1.464, 2.157], [5.655, 1.146, 5.442], [9.825, 1.561, 6.437], [8.163, 8.274, 11.179], [2.627, 4.769, 6.904]], "Zr": [[5.063, 1.472, 0.395], [10.839, 4.687, 10.958]]}}, "run_times": ["melt and quench on the learned potential PET-MAD-S 1.6 (with VASP's single points, to correct its pressure), 6 runs (96 to 104 atoms): 6,423 to 8,029 s each on 4 vCPUs (AMD EPYC).", "r²SCAN+rVV10 relaxation in VASP, 6 runs (96 to 104 atoms): 224 to 1,095 s each on 16 vCPUs (AMD EPYC, Intel Xeon).", "r²SCAN response to a field in VASP, 4 runs (96 to 104 atoms): 953 to 1,953 s each on 16 vCPUs (AMD EPYC, Intel Xeon).", "r²SCAN response to a field in VASP (again, by damped steps, as the Born charges had missed their sum rule), 4 runs (96 to 104 atoms): 841 to 2,692 s each on 16 vCPUs (AMD EPYC, Intel Xeon).", "r²SCAN+rVV10 force constants in VASP, 4 runs (96 to 104 atoms): 368 to 4,796 s each on 16 vCPUs (AMD EPYC, Intel Xeon).", "r²SCAN+rVV10 elastic constants in VASP, 6 runs (96 to 104 atoms): 747 to 1,231 s each on 16 vCPUs (AMD EPYC).", "HSE06 levels in VASP, 4 runs (96 to 104 atoms): 94 to 221 s each on 16 vCPUs (AMD EPYC, Intel Xeon).", "r²SCAN optical spectrum in VASP, 4 runs (96 to 104 atoms): 327 to 722 s each on 16 vCPUs (AMD EPYC, Intel Xeon)."]}